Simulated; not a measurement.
{"formula": "MnInGaBr4", "space_group": "P2_1/m", "property": "magnetic ground state among collinear orders", "method": {"name": "r²SCAN+U+rVV10 (U = 1.7 eV on Mn)", "program": "dft", "known_error": "On oxides and halides with a U in our tests, it told rightly whether a magnet has a net moment or is an antiferromagnet in 158 of 184, missed measured ordered moments by 0.3 μB on average, and gave an order to 10 of 11 that really have none. Its competing phases and elements may have used any of our builds. Put on one zero, their energies agreed within 0.13 meV per atom in nine of ten, but about one magnetic run in fifty ended in another state."}, "notes": ["The moments are spins alone, and a site's is that within a sphere whose radius is about 0.4 of its atom's shortest bond.", "In our tests on five chlorides and bromides, the gap in r²SCAN with a U was up to 1.5 eV too narrow."], "caution": "Some of these results are doubtful; see the notes after them.", "structure": {"cell": {"a": 7.298, "b": 7.328, "c": 8.656, "beta": 107}, "sites": [["Mn", "2e", 0.2481, 0.25, 0.3186], ["In", "2e", 0.7615, 0.25, 0.9609], ["Ga", "2e", 0.7778, 0.25, 0.4632], ["Br", "2e", 0.3999, 0.25, 0.0969], ["Br", "2e", 0.4461, 0.25, 0.6076], ["Br", "4f", 0.0109, 0.5099, 0.2684]], "relaxed_in": "r²SCAN+U+rVV10 (U = 1.7 eV on Mn)", "starting_structure": "a calculated one from the Alexandria database"}, "values": {"magnetic_order": "antiferromagnetic", "kind_of_order_is_decided_in_this_method": true, "net_moment_μB_per_formula_unit": 0.0, "site_moments_μB": {"Mn": [4.39, -4.39]}, "list_of_orders": [{"order": "spins opposed in all of the Mn–Mn pairs at 5.48 Å, none at 6.56 Å, all at 6.73 Å and all at 7.30 Å", "energy_meV_per_magnetic_atom": -1.1}, {"order": "spins opposed in half of the Mn–Mn pairs at 5.48 Å, half at 6.56 Å, half at 6.73 Å and all at 7.30 Å", "energy_meV_per_magnetic_atom": -1.0}, {"order": "spins opposed in half of the Mn–Mn pairs at 5.48 Å, half at 6.56 Å, half at 6.73 Å and none at 7.30 Å", "energy_meV_per_magnetic_atom": -1.0}, {"order": "the ground state's order (spins opposed in all of the Mn–Mn pairs at 5.48 Å, all at 6.56 Å, all at 6.73 Å and none at 7.30 Å)", "energy_meV_per_magnetic_atom": -1.0}, {"order": "parallel spins", "energy_meV_per_magnetic_atom": 0}]}, "ground_state": {"method": "r²SCAN+U+rVV10", "program": "dft", "energy_above_hull_meV_per_atom": 115}, "notes_on_the_results": {"notes": ["By their coarse meshes of k-points, the list's energies can be several meV off.", "The crystal's relaxation moved far from the starting structure.", "Spins are opposed in all of the Mn–Mn pairs at 5.48 Å and in all at 6.56 Å. The spins form alternating (010) layers, 3.7 Å apart.", "This is the lowest state found from ten collinear starts. The list's distances and energies, per Mn, are from rougher runs with fewer k-points, on the structure relaxed from parallel spins. With the full k-points, and relaxed only where that promised a gain, this state lies 1.0 meV per Mn below parallel spins. Relaxing this order promised next to no gain, so its structure is the one to which the parallel start relaxed. The order that is lowest in the list has no final run to set against this one, so the pattern of the opposed spins is in doubt. The list leaves out further states, from −0.9 up."]}}